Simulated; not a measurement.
{"film": "amorphous InGaZnO₄ (cooled at 270 K/ps)", "defect": "one added H", "method": "Plane-wave PAW DFT in VASP 6.6.1, with the potentials In_d, Ga_d_GW, Zn, O and H, at 450 eV, in a periodic amorphous cell of about 72 metal atoms, made self-consistent at the one k-point (¼, ¼, ¼). Each run begins with a rough one in PBEsol, which in a charged cell gives a BRMIX warning, as it starts from neutral atoms. Every run is a single point at a structure that r²SCAN relaxed in our DFT code, in a cell that a learned potential had quenched. A defect's structure is a minimum from a search about one site. It needn't be the lowest there, nor its charge the stable one. The cell has one defect for about 100 O, and a uniform background cancels any charge. Its O are matched to the perfect film's by the least movement, which also names any vacant site, and a distance from the defect is from the nearest of that site and its H. r²SCAN and LAK are meta-GGAs, and HSE06 is a screened hybrid. A quadrupole coupling, as NMR sees it, is C_Q = eQV_zz/h, where V_zz is the largest principal value in size of the electric field gradient at the nucleus, with the atoms at rest and no spin. η is that tensor's asymmetry, from 0 to 1, and near 1 the sign of C_Q means little. Q is 2.85783 for ²H, −25.58 for ¹⁷O, 772 for ¹¹⁵In, 107 for ⁷¹Ga and 122 for ⁶⁷Zn, in mb (Pyykkö, Mol. Phys. 116, 1328, 2018), the last good to 8%. The cores are frozen, so their polarisation is left out. The atoms described are any H, any hydroxyl's O, the nearest metal to any H on metal and, where electrons are trapped, the nearby metal or pair of metals whose spheres gain most s electrons in r²SCAN. Beside an H, those must also match the metals that hold the electrons in our DFT code. If that leaves no O or no metal, the most changed one is added, which is that within 4 Å whose 1s level the defect moves most, up or down. In, Ga and Zn count as bonded to O within 2.65, 2.35 and 2.5 Å, and to H within 2.45, 2.2 and 2.25, and H to O within 1.3.", "film's_making": "The film is modelled by 8 cubic, periodic and stoichiometric cells of 168 atoms, with no surface and no hydrogen of their own. A learned potential cooled each from a melt, at 270 K/ps from 1,900 to 700 K, at no pressure. r²SCAN relaxed the cells to zero pressure, though a cube keeps a shear stress of about 1 GPa, and aged them: it put a vacancy (neutral, and +2) or a proton at each O, or a hydride beside each metal atom, relaxed, undid that and relaxed again, and kept any form that was over 0.04 eV lower with no O–O or metal–metal bond. A wider search can still find lower ones. A sputtered or ALD film isn't made so, and its structure may differ.", "known_errors": "Against PySCF's r²SCAN with all electrons in 11 small molecules, the gradients at In, Ga and Zn were on average 10 to 12% too small with the usual potentials, and 2 to 4% with semicore ones, which free the next s and p shells. With either they were about 4% too small at O, and 3% too large at H. In four cells of amorphous InGaZnO₄, semicore potentials raised In's by 10%, Ga's by 9% and Zn's by 4%. No value here is corrected for that. In five defects' cells with the usual potentials, a cutoff of 600 eV or four k-points moved an element's in r²SCAN by under 1% on average. No larger cell was tried, and no second code has repeated a film.", "lab_check": "Against seven measured couplings of Zn, Ga and O in crystalline oxides and hydroxides, r²SCAN's median miss was 20%, which misses our bar of 15%, LAK's 20% and HSE06's 18%. r²SCAN's were 20 to 26% too small at three Ga, 43% at the one Zn, and up to 17% too large at three O. With semicore potentials, which we tried afterwards, its median miss was 18%. We found none at In or H, or in a film.", "series": "Quadrupole couplings: added H atoms in amorphous InGaZnO₄ (cooled at 270 K/ps)", "cell": {"name": "cell 7, site 154", "atoms_with_no_defect": "In24 Ga24 Zn24 O96", "side_Å": 12.9, "film's_density_g/cm³": 5.75}, "charge": "−1", "hydrogen_is": "a hydroxyl", "atoms_within_4_Å_of_the_defect_or_described_below,_by_their_numbers_in_this_cell,_xyz_in_Å": "H 168: 0.00 0.00 0.00; O 154: 0.17 0.88 -0.37; O 92: -2.12 -0.73 0.75; Ga 27: 0.36 2.00 1.22; In 8: -0.33 -0.75 2.32; Zn 50: -2.36 0.77 -0.65; In 14: 1.85 0.42 -1.86; Zn 57: 2.28 -0.68 1.31; O 115: 0.41 -1.33 -2.41; O 93: 2.61 -1.11 -0.57; O 104: -1.14 1.62 2.21; Zn 59: 1.40 -2.49 -1.22; Ga 35: -1.38 -1.63 -2.35; O 78: -2.33 -0.11 -2.35; O 163: 1.99 1.96 1.95; O 98: -1.73 -2.91 -1.10; O 159: -0.15 3.59 0.34; Zn 49: -0.38 3.14 -1.76; O 119: 1.06 2.27 -2.70; O 140: -2.19 2.64 -1.40; O 151: 0.83 -3.70 0.15; O 131: -1.05 -2.85 2.39; O 160: 3.19 1.89 -1.14; O 85: -3.53 1.66 0.72; In 19: -2.63 -2.87 0.89", "about_this_form": ["In r²SCAN this form's highest filled level lies over the conduction edge or within 0.3 eV of it, so in a larger cell the band may take its electrons.", "Its H is bonded as at charge +1, and metals nearby trap the two further electrons. Except in Ga-rich films with no In, such forms nearly always lie over their site's form at +1 in HSE06, even with the Fermi level at the conduction edge.", "The film doesn't go back once this defect is undone, so its changes include a lasting rearrangement."], "nuclei": [{"nucleus": "²H of atom 168", "is": "a hydroxyl's H", "neighbours_(and_how_many_O_each_metal_has)": "nearest O at 0.974 and 2.37 Å; its O has Ga at 1.95 Å (4 O), In at 2.29 Å (6 O)", "C_Q_MHz": {"r²SCAN": 0.274, "LAK": 0.272, "HSE06": 0.275}, "η": {"r²SCAN": 0.06, "LAK": 0.06, "HSE06": 0.06}}, {"nucleus": "¹⁷O of atom 154", "is": "a hydroxyl's O", "neighbours_(and_how_many_O_each_metal_has)": "Ga at 1.95 Å (4 O), In at 2.29 Å (6 O); H at 0.974 Å", "from_the_defect_Å": 0.97, "in_the_perfect_film": "Ga at 1.86 Å (4 O), Zn at 2.06 Å (5 O), In at 2.22 Å (6 O)", "moved_from_there_Å": 0.16, "in_the_perfect_film_in_r²SCAN": {"C_Q_MHz": 3.94, "η": 0.39}, "C_Q_MHz": {"r²SCAN": -5.88, "LAK": -6.17, "HSE06": -5.84}, "η": {"r²SCAN": 0.58, "LAK": 0.53, "HSE06": 0.61}}, {"nucleus": "¹¹⁵In of atom 8", "is": "a metal with a share of the trapped electrons", "neighbours": "O at 2.12, 2.23, 2.38 and 2.51 Å; nearest metal Zn at 2.80 Å", "from_the_defect_Å": 2.46, "in_the_perfect_film": "O at 2.09, 2.11, 2.15, 2.17 and 2.19 Å; nearest metal Zn at 3.07 Å", "moved_from_there_Å": 0.23, "s_electrons_gained_in_r²SCAN": 0.21, "in_the_perfect_film_in_r²SCAN": {"C_Q_MHz": 219, "η": 0.7}, "C_Q_MHz": {"r²SCAN": -326, "LAK": -340, "HSE06": -352}, "η": {"r²SCAN": 0.39, "LAK": 0.37, "HSE06": 0.38}}], "other_atoms_within_4_Å": {"columns": "the atom (and its neighbours), its distance from the defect in Å, C_Q in MHz in the perfect film in r²SCAN, the same here in r²SCAN, LAK and HSE06, and η here in r²SCAN", "rows": ["O 92 (In3Zn) 2.36 1.20 1.53 1.45 1.53 0.62", "Ga 27 (4 O) 2.37 -16.9 -22.3 -22.6 -23.4 0.78", "Zn 50 (4 O, was 5 O) 2.57 -6.6 37.6 38.5 37.9 0.21", "In 14 (6 O) 2.66 -181 -171 -169 -182 0.94", "Zn 57 (3 O, was 4 O) 2.72 -26.1 -18.5 -18.5 -18.8 0.53", "O 115 (InGa2Zn) 2.79 2.28 2.49 2.32 2.58 0.69", "O 93 (InZn3) 2.89 -2.11 2.15 2.00 2.22 0.56", "O 104 (In2GaZn, was InGaZn) 2.97 5.73 4.32 -4.08 4.43 0.96", "Zn 59 (4 O) 3.11 17.5 -16.3 -16.6 -17.0 0.48", "Ga 35 (4 O) 3.17 22.2 20.9 20.9 21.6 0.40", "O 78 (InGaZn) 3.31 4.94 5.23 4.85 5.45 0.15", "O 163 (InGaZn) 3.41 3.75 -3.30 3.21 -3.42 0.98", "O 98 (In3Ga) 3.56 -2.65 -2.91 -2.75 -3.01 0.32", "O 159 (In2GaZn) 3.61 1.98 -1.32 -1.32 -1.37 0.69", "Zn 49 (4 O) 3.62 -28.0 -23.9 -24.2 -24.9 0.71", "O 119 (InGaZn2) 3.68 2.13 2.09 1.92 2.17 0.85", "O 140 (In2Zn2) 3.71 -3.33 -2.99 -2.79 -3.22 0.85", "O 151 (InZn3) 3.80 2.77 2.35 2.19 2.46 0.77", "O 131 (In3Zn) 3.87 -1.71 1.88 1.73 2.00 0.53", "O 160 (In2Ga) 3.88 5.27 5.38 4.97 5.64 0.67", "O 85 (In2Zn2) 3.97 3.22 2.57 2.34 2.72 0.58", "In 19 (6 O) 4.00 141 125 122 132 0.84"]}, "run_times": ["r²SCAN ground state, with core levels and field gradients, in VASP, 2 runs (168 to 169 atoms): 680 to 991 s each on 16 vCPUs (AMD EPYC).", "LAK ground state, with core levels and field gradients, in VASP (169 atoms): 1,036 s on 16 vCPUs (AMD EPYC).", "HSE06 ground state, with core levels and field gradients, in VASP (169 atoms): 3,129 s on 16 vCPUs (Intel Xeon)."]}